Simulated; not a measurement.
{"formula": "CuZn2", "space_group": "Cmcm", "property": "plasma frequency and Fermi velocity", "method": {"name": "r²SCAN", "program": "The DFT code and BoltzTraP2 26.3.1", "known_error": "In our tests on 28 metals, its plasma frequencies missed the measured ones by 13% in the median and were mostly too high, most of all in the magnets Fe and FeSn, at 1.7 and 2.6 times the measured."}, "notes": ["BoltzTraP2 interpolated the bands from 414 irreducible k-points. The sums over the Fermi surface are at 300 K, without spin–orbit coupling. The plasma frequency is Drude's, unscreened. All electrons are taken to have one mean free path λ, which isn't calculated. Correlations that make electrons heavier are left out."], "structure": {"cell": {"a": 8.004, "b": 4.542, "c": 4.258}, "sites": [["Cu", "4c", 0, 0.1697, 0.25], ["Zn", "8g", 0.1632, 0.6758, 0.25]], "relaxed_in": "r²SCAN", "starting_structure": "a calculated one from the Open Quantum Materials Database"}, "values": {"plasma_frequency_eV": 8.98, "rms_fermi_velocity_1e5_m_per_s": 13.1, "resistivity_times_mean_free_path_1e-16_ohm_m2": 8.12, "lowest_plasma_frequency_eV": 8.75, "highest_plasma_frequency_eV": 9.14, "resistivity_times_mean_free_path_along_best_axis_1e-16_ohm_m2": 7.79, "resistivity_times_mean_free_path_along_worst_axis_1e-16_ohm_m2": 8.62}, "ground_state": {"method": "r²SCAN", "program": "dft", "energy_above_hull_meV_per_atom": 26, "magnetic_order": "none"}, "notes_on_the_results": {"notes": ["The plasma frequency is 9.14 eV along b, 9.06 along c and 8.75 along a, with a root mean square of 8.98. On their own k-mesh, these sums have 0.23 states per eV and atom at the Fermi level.", "The resistivity times λ is 7.79 × 10⁻¹⁶ Ω m² along b, 8.01 along c and 8.62 along a, with a harmonic mean of 8.12."]}, "run_times": {"this_property": ["r²SCAN single point with band energies, 2 runs (6 atoms, 640 k-points): 14 s (bands at 170 k-points) and 23 s (bands at 320 k-points) on 4 vCPUs (AMD EPYC).", "r²SCAN single point with band energies (6 atoms, 640 k-points, bands at 414 k-points): 9 s on 16 vCPUs (AMD EPYC).", "BoltzTraP2, band interpolation and Boltzmann transport, 2 runs (6 atoms, 4 bands): 7 s (170 irreducible k-points) and 7 s (414 irreducible k-points) on 4 vCPUs (AMD EPYC).", "Together these used 5.8 vCPU-minutes."]}}